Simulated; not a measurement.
{"formula": "Ca2PtGa6", "space_group": "P-3m1", "property": "orbital make-up of the electronic states", "method": {"name": "r²SCAN, with Löwdin's projections of the states", "program": "our DFT code", "known_error": "In our tests on 61 crystals, our DFT code and VASP agreed within 0.05 eV on a centre and 1 point on a share nine times in ten, but another choice of orbitals often changes a share by 10 to 60% of itself, and typically moves a centre by 0.1 eV, or by 0.3 for an early metal's d and 0.7 for a metal's p."}, "notes": ["Our DFT code projects the states on free atoms' orbitals, made orthogonal by Löwdin's method, and our own script averages over energy, so counts and shares are approximate.", "A shell's centre is the mean energy of the middle 80% of its filled states, over all its element's atoms, and its marks are the means around their 10% and 90% points. Its count includes its share of the bonds, so a formally empty shell has one too.", "Energies are from the Fermi level, and states are counted down to −12 eV, or −17 for Ga 4s and Ga 4p. A shell may have gaps between its marks, so its centre is a mean and needn't be a level. Weight in a distant band can pull a mark far out, and the centre too.", "Densities of states are of both spins, and are converged to about 5%, except beside narrow peaks and in dips. Those at the Fermi level are averaged over about 0.1 eV, so beside a steep edge they take in its tail.", "The rest of the states lies in shells that aren't named, such as most elements' outer s, or in no orbital, as between the atoms. Most metals' empty p shells aren't projected on, so their neighbours' counts and shares take in part of that weight.", "The empty d shell of Ca is projected on for the shares, and not for the counts.", "The d shell of Ca is wide enough to take in part of the neighbours' states, so its weight at the Fermi level can be too high.", "These states are calculated without spin–orbit coupling, which would split Pt 5d."], "structure": {"cell": {"a": 5.722, "c": 5.989}, "sites": [["Ca", "2d", "1/3", "2/3", 0.128], ["Pt", "1a", 0, 0, 0], ["Ga", "6i", 0.1722, 0.8278, 0.6684]], "relaxed_in": "r²SCAN", "starting_structure": "a calculated one from the Alexandria database"}, "values": {"filled_shells": {"Pt 5d": {"electrons_per_atom": 9.0, "centre_eV": -3.77, "lower_mark_eV": -5.3, "upper_mark_eV": -2.2}, "Ga 4s": {"electrons_per_atom": 1.2, "centre_eV": -6.37, "lower_mark_eV": -10.1, "upper_mark_eV": -1.9}, "Ga 4p": {"electrons_per_atom": 2.3, "centre_eV": -3.49, "lower_mark_eV": -8.3, "upper_mark_eV": -0.6}}, "states_at_the_fermi_level_per_eV_per_atom": 0.39, "mean_states_per_eV_per_atom_in_ranges_from_the_fermi_level": {"−1.5 to 0 eV": 0.39, "−0.3 to 0 eV": 0.37, "0 to 0.3 eV": 0.39, "0 to 1.5 eV": 0.35}, "shares_at_the_fermi_level_percent": {"Ga 4p": 52, "Ca 3d": 20, "Ga 4s": 13, "Pt 5d": 10, "the rest": 4}, "states_at_the_fermi_level_per_eV_per_atom_of_its_element": {"Ca 3d": 0.35, "Pt 5d": 0.36, "Ga 4s": 0.078, "Ga 4p": 0.31}}, "ground_state": {"method": "r²SCAN", "program": "our DFT code", "energy_above_hull_meV_per_atom": 63, "magnetic_order": "none"}, "notes_on_the_results": {"notes": ["Within 1.5 eV of the Fermi level the density of states, per eV and atom and averaged over about 0.1 eV, is highest (0.50) at −1.25 eV. Within 1.5 eV of the Fermi level it is lowest (0.24) at +1.10 eV."]}, "run_times": {"this_property": ["Our DFT code, r²SCAN single point with density of states, 2 runs (9 atoms, 294 k-points, 1,859-point k-mesh for the density of states): 13 to 16 s each on 16 vCPUs (AMD EPYC).", "Of these, the runs added for the analysis of the shells (methods run: r²SCAN) used 3.5 vCPU-minutes.", "Of these, the runs added for the analysis of the Fermi level (methods run: r²SCAN) used 4.3 vCPU-minutes.", "A calculation may also rest on runs that weren't added for it."]}}